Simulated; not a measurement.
{"formula": "KGe(CO3)(PO4)", "space_group": "P2_1", "property": "effective masses", "method": {"name": "r²SCAN without spin–orbit coupling or phonons, as the bare bands' conductivity masses, averaged over each edge's carriers at 300 K", "program": "The DFT code and BoltzTraP2 26.3.1", "known_error": "We have no test on bands as narrow as its holes', whose masses depend strongly on the functional, and whose real carriers often hop as small polarons, while in our tests the electrons' masses of 12 semiconductors were 8% off HSE06's."}, "notes": ["A carrier's mass is the harmonic mean over directions.", "The distance to the next band is the least at one k-point, among the states within 0.1 eV of the edge.", "A density-of-states mass gives the effective density of states at 300 K, and can lie under the conductivity mass where a band isn't parabolic.", "Values are capped at 50 mₑ. A heavier mass is only rough, and the interpolation's noise can make it far too light.", "Coordinates of k are in the reciprocal axes of the conventional cell.", "The remaining notes are on the crystal's structure and ground state.", "The gap in r²SCAN is typically 20 to 30% too narrow, by our tests."], "structure": {"cell": {"a": 4.948, "b": 6.138, "c": 9.386, "beta": 98.93}, "sites": [["K", "2a", 0.0939, 0, 0.1513], ["Ge", "2a", 0.2727, 0.9316, 0.655], ["C", "2a", 0.462, 0.9286, 0.8998], ["P", "2a", 0.2979, 0.4295, 0.5618], ["O", "2a", 0.0904, 0.4284, 0.4239], ["O", "2a", 0.1956, 0.928, 0.8502], ["O", "2a", 0.2649, 0.2356, 0.6597], ["O", "2a", 0.2655, 0.625, 0.6586], ["O", "2a", 0.3986, 0.4271, 0.21], ["O", "2a", 0.4122, 0.9307, 0.481], ["O", "2a", 0.4366, 0.4294, 0.9725]], "relaxed_in": "r²SCAN", "starting_structure": "a calculated one from the Alexandria database"}, "values": {"electron_mass_mₑ": 0.77, "electron_masses_by_direction_mₑ": {"along b": 0.55, "at 12° from c": 0.92, "at 12° from the normal to the bc plane": 1.0}, "electron_density_of_states_mass_mₑ": 0.77, "effective_density_of_conduction_states_at_300_K_per_cm3": 1.7e+19, "conduction_bottom_at": "Γ", "distance_to_the_next_conduction_band_eV": 0.84, "hole_mass_mₑ": "over 50", "hole_masses_by_direction_mₑ": {"at 16° from the normal to the ab plane": 38, "along b": 42, "at 16° from a": "over 50"}, "hole_density_of_states_mass_mₑ": 35, "effective_density_of_valence_states_at_300_K_per_cm3": 5.2e+21, "valence_top_at": "near k = (0.38, 0.4, 0.16)", "distance_to_the_next_valence_band_eV": 0.0}, "ground_state": {"method": "r²SCAN", "program": "dft", "energy_above_hull_meV_per_atom": 12, "magnetic_order": "none"}, "notes_on_the_results": {"notes": ["Holes, whose edge lies at a point near k = (0.38, 0.4, 0.16): 37.7 mₑ at 16° from the normal to the ab plane, 41.8 along b and 300 at 16° from a, with a harmonic mean of 56. Their density-of-states mass, with all bands and valleys, is 35.1 mₑ. At the edge's own wavevector, the next band lies 0.01 eV lower. Among the states within 0.1 eV of the edge, that vertical distance falls to zero."]}, "run_times": {"this_property": ["r²SCAN single point with band energies, 5 runs (22 atoms, 36 k-points): from 8 s (bands at 66 k-points) to 59 s (bands at 320 k-points) on 16 vCPUs, summing to 2.4 min.", "r²SCAN single point with band energies (22 atoms, 36 k-points, bands at 1 k-point): 24 s on 4 vCPUs (Intel Xeon).", "BoltzTraP2, band interpolation and Boltzmann transport (22 atoms, 6 bands, 483 irreducible k-points): 5 s on 4 vCPUs (AMD EPYC).", "Together these used 41 vCPU-minutes."]}}